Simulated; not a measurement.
{"formula": "C24H18Cu2I2N4O3", "space_group": "C2", "property": "band gap under pressure", "method": {"name": "r²SCAN+rVV10, from cells of slightly less and more volume with the shape and atoms relaxed, at 0 K", "program": "dft", "known_error": "In our tests of r²SCAN on nine mostly stiff crystals without moments, the gap's dE/d ln V was on average 1.0 eV from the measured one and its dE/dP 7 meV per GPa, though a soft crystal's error per GPa can be many times that."}, "notes": ["Its molecules, chains or layers are only weakly bound to one another, so the modulus, and any slope per GPa, is rough.", "The slopes leave out spin–orbit coupling, which can change them.", "The remaining notes are on the crystal's structure and ground state.", "r²SCAN binds monovalent Cu in halides too weakly against divalent Cu and the metal, by 0.3 to 0.5 eV for each Cu atom in our tests against measurement. So it makes the real CuCl, CuBr and CuI unstable, and halides with less Cu too stable.", "r²SCAN+rVV10 puts Cu's and Ag's filled d levels too high, so such a compound's gap is typically 0.6 to 1.1 eV too narrow, and can close."], "caution": "Some of these results are doubtful; see the notes after them.", "structure": {"cell": {"a": 31.136, "b": 4.059, "c": 8.848, "beta": 98.56}, "sites": [["N", "4c", 0.1059, 0, 0.6187], ["N", "4c", 0.1987, 0.5631, 0.237], ["H", "4c", 0.0077, 0.6583, 0.2894], ["H", "4c", 0.0391, 0.4168, 0.5349], ["H", "4c", 0.0604, 0.1053, 0.0832], ["H", "4c", 0.0897, 0.5744, 0.2151], ["H", "4c", 0.1089, 0.8744, 0.9093], ["H", "4c", 0.1327, 0.8896, 0.6755], ["H", "4c", 0.1492, 0.3613, 0.0828], ["H", "4c", 0.1878, 1.0008, 0.5515], ["H", "4c", 0.2428, 0.7831, 0.4039], ["Cu", "4c", 0.2442, 0.4677, 0.1034], ["C", "4c", 0.0174, 0.4808, 0.7519], ["C", "4c", 0.0237, 0.394, 0.9051], ["C", "4c", 0.044, 0.3507, 0.6544], ["C", "4c", 0.0565, 0.176, 0.9636], ["C", "4c", 0.0774, 0.1353, 0.7117], ["C", "4c", 0.0835, 0.0491, 0.8665], ["C", "4c", 0.0976, 0.9514, 0.465], ["C", "4c", 0.1234, 0.621, 0.2609], ["C", "4c", 0.1338, 0.8024, 0.3951], ["C", "4c", 0.1564, 0.5032, 0.1873], ["C", "4c", 0.1776, 0.8554, 0.4497], ["C", "4c", 0.2086, 0.7339, 0.3674], ["O", "2a", 0, 0.5618, 0], ["O", "4c", 0.0636, 0.0256, 0.3835], ["I", "4c", 0.2013, 0.484, 0.8271]], "relaxed_in": "r²SCAN+rVV10", "starting_structure": "a measured one from the Crystallography Open Database"}, "values": {"gap_slope_with_pressure_meV_per_GPa": -35.9, "gap_slope_with_log_volume_eV": 0.62, "least_direct_gap_slope_with_log_volume_eV": 0.62, "hydrostatic_bulk_modulus_GPa": 17.2}, "ground_state": {"method": "r²SCAN+rVV10", "program": "dft", "energy_above_hull_meV_per_atom": 227, "band_gap_eV": 1.44, "band_gap_with_spin_orbit_eV": 1.4, "magnetic_order": "none"}, "notes_on_the_results": {"notes": ["With 2% less and more volume (steps of 0.02 in ln V), and the shape and atoms relaxed, the pressure changes by +0.38 and −0.31 GPa, which is a bulk modulus of 17.2 GPa. Each 1% of volume changes a by 0.28%, b by 0.43% and c by 0.22%, and the angles too.", "The r²SCAN+rVV10 gap changes by −13 meV when squeezed and by +12 meV when stretched, so dE/d ln V is 0.62 eV and dE/dP is −35.9 meV per GPa.", "The gap stays direct, so the least direct gap has nearly the same slope.", "Its elastic constants didn't settle whether the structure is mechanically stable, and these results are for it with its symmetry kept.", "A slope of under 1 eV in the volume is within the method's error, so even its sign is unsure.", "The remaining notes are on the crystal's structure and ground state.", "Its volume ends 5% smaller than in the measured structure from which it began. The calculation leaves out thermal and zero-point expansion."]}, "run_times": {"this_property": ["r²SCAN+rVV10 relaxation in a fixed cell, 9 runs (53 atoms, 80 k-points): from 39 s (1 step) to 2.3 min (10 steps) on 16 vCPUs, summing to 12 min.", "r²SCAN+rVV10 single point with band energies, 3 runs (53 atoms, 36 k-points, bands at 43 k-points): 25 to 35 s each on 16 vCPUs (AMD EPYC), summing to 94 s.", "Together these used 3.7 vCPU-hours."]}}